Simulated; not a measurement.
{"formula": "K2NaTlAs2", "space_group": "Ibam", "property": "refractive index and optical absorption", "method": {"name": "r²SCAN+rVV10 by independent particles, moved to HSE06's gap, without excitons, local fields, phonons or spin–orbit coupling", "program": "dft", "known_error": "In our tests on 54 crystals with direct gaps over 1.2 eV, it missed the refractive index measured below the gap by 3% on average, while Abbe numbers were about a quarter too high, and absorption near the edge was often only half the measured."}, "notes": ["If p, d or f levels of Tl form a band edge, spin–orbit coupling mixes them, which can shrink the spread between polarisations.", "The remaining notes are on the crystal's structure and ground state.", "Without spin–orbit coupling, a narrow gap in r²SCAN+rVV10 of a compound of Sb, Te, Hg or Tl can be too wide as well as too narrow."], "caution": "Some of these results are doubtful; see the notes after them.", "structure": {"cell": {"a": 6.706, "b": 15.328, "c": 6.865}, "sites": [["K", "8j", 0.2443, 0.1735, 0], ["Na", "4a", 0, 0, 0.25], ["Tl", "4b", 0.5, 0, 0.25], ["As", "8j", 0.2268, 0.3952, 0]], "relaxed_in": "r²SCAN+rVV10", "starting_structure": "a calculated one from the Open Quantum Materials Database"}, "values": {"refractive_index_at_long_wavelengths": 2.99, "electronic_permittivity": 8.96, "refractive_index_at_589_nm": 3.5, "refractive_index_at_589_nm_by_polarisation": {"along a": 2.98, "along b": 3.33, "along c": 4.14}, "birefringence_at_long_wavelengths": 0.262, "birefringence_at_589_nm": 1.163, "abbe_number": null, "onset_of_direct_absorption_at_1_per_μm_eV": 1.12, "onset_above_band_gap_eV": 0.16, "onset_of_direct_absorption_at_10_per_μm_eV": 1.67, "direct_absorption_at_589_nm_per_μm": 28, "efficiency_of_an_ideal_solar_cell_0.5_μm_thick_by_direct_absorption_percent": 27.7}, "ground_state": {"method": "r²SCAN+rVV10", "program": "dft", "energy_above_hull_meV_per_atom": 0, "magnetic_order": "none"}, "notes_on_the_results": {"notes": ["Every transition is moved up by 0.26 eV, which makes the least direct gap 0.96 eV, as in HSE06. That is also its band gap.", "The transition across r²SCAN+rVV10's least direct gap, at Γ, is allowed: its Kane energy 2|p|²/m is 1.79 eV, as a mean over polarisations (5.4 along a, 0.00 along b and 0.00 along c).", "Some polarisation reaches 1 per μm at 0.99 eV, and at 1.27 eV all of them do, a spread of 0.28 eV. By axis, it is first reached at 0.99 eV along a, 1.27 eV along b and 1.15 eV along c.", "Up to 8 eV, the mean ε₂, smoothed by 0.1 eV, has peaks of 9.7 at 2.2 eV, 7.8 at 3.4 eV and 12 at 4.3 eV.", "Light of 589 nm lies above the direct gap, so the index there is the real part of a complex one, which we haven't tested and which can change fast with the wavelength. The mean index doesn't rise from 656 nm to 486, where it is 3.68 and 2.75, so it has no Abbe number.", "Sunlight (AM1.5G) offers 50.4 mA/cm² above the band gap of 0.96 eV, of which a film 500 nm thick on a mirror, with no reflection at its front, absorbs 44.9. With only the radiative loss of a perfect absorber with that gap, a film's efficiency would be 27.7%.", "Spin–orbit coupling, which is left out, narrows the least direct gap by 0.07 eV, and may move the onsets by as much.", "The onsets share the error of HSE06's gap. In our tests on 27 semiconductors to which it gave under 1 eV, HSE06 missed the measured gap by 0.2 eV on average."]}, "run_times": {"this_property": ["HSE06 single point with band energies (12 atoms, 48 k-points, bands at 5 k-points): 46 s on 16 vCPUs (Intel Xeon).", "r²SCAN+rVV10 single point with independent-particle optics (12 atoms, 96 k-points, 48-point k-mesh for the optics, 133 bands, k·p interpolation between the k-points): 70 s on 4 vCPUs (Intel Xeon).", "r²SCAN+rVV10 single point with independent-particle optics (12 atoms, 96 k-points, 1 k-point for the optics, 20 empty bands): 37 s on 4 vCPUs (Intel Xeon).", "Together these used 19 vCPU-minutes."]}}